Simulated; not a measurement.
{"material": "amorphous SiO₂/largely crystalline HfO₂ with an oxide layer of 50% P and 50% Yb, at 3.6×10¹⁴ cations/cm²", "family": "thinner and thicker dipole layers between amorphous silica and largely crystalline hafnia", "design": {"dopant": "P", "codopant": "Yb", "share": 50, "cations": 4}, "added_cations_1e14_per_cm2": {"P": 1.81, "Yb": 1.81}, "method": "Learned potentials made this structure. NEP89 quenched the two films, and PET-MAD relaxed them, and then, with every mass set to 25 u, melted the middle of the stack at 5000 K, held it at 3200 K for 4.5 ps, cooled it to 1400 K in 9 ps and then to 100 K, and relaxed it. r²SCAN in VASP at 420 eV (PAW, Γ point, dipole correction) then relaxed it for up to 12 steps, towards 0.12 eV/Å. Atoms tagged 0 stayed where the potentials put them, and those tagged 2 moved as one body. A threshold shift is the vacuum step of a blank, which is the same stack with a layer of HfO₂, less this stack's. The learned potential is poor for open 4f shells, so it melted Lu in place of Yb, and only the DFT relaxation tells the two apart. There Yb is trivalent, with its 4f electrons held in the core, so their levels are left out of the gap. In trials with P alone, at eight cations a cell, no chain of bonds joined the silica to the hafnia in 3 of 16 cells. The shift of such a cell is that of two separate faces with the oxide between them, and not of a bonded gate stack. Our DFT code has no PAW file of Eu, Gd or Yb with 4f in the core, so VASP calculated these cells. The undoped ones are our DFT code's. The blank's layer has as many cations as this one. What HSE06 adds to the blank is taken from a blank with eight. No cell was tested for whether bonds still join the silica to the hafnia.", "check_against_measurements": "At this dose the method failed its check. With La, Al and Y, mean shifts from the blank were 0.165 V off, where predicting no shift gives 0.166, though the three came out in the measured order. From the stack with no layer, which wasn't the check's zero, they were 0.05 V off. The measured values were interpolated or scaled from other doses, and the other elements and quantities are unchecked at this one. No measured shift was compared for P. No measured shift was compared for Yb.", "limits": "There is no silicon channel, gate metal or fixed charge, and the layer was put at the interface by hand. The potentials have no explicit long-range electrostatics. PET-MAD's energies favour large dipoles more than r²SCAN's do, so it probably exaggerates differences between layers. The slab's free faces can set its gap. The melt's height is fixed by an assumed volume for each oxide, which the added thickness mostly repeats.", "note": "This is one small glass. Its step scatters from glass to glass by 0.6 to 1.2 V, depending on the layer, so only the mean of many is a prediction. A state's shares are of its weight inside VASP's PAW spheres, and another division would give other shares.", "zero_of_the_shifts": "The blank only adds HfO₂ to HfO₂, which should shift nothing, yet its vacuum step lies 0.21 ± 0.05 V from that of the stack with no layer, for an unknown cause. So the zero of these shifts is unsure by about that much, and those from the blank were mostly more negative than the measured ones. This layer's mean shift is negative from the blank and positive from the stack with no layer, so the calculation doesn't show which way it moves a threshold.", "threshold_shift_of_all_cells_V": {"mean": -0.205, "standard_error": 0.078, "cells": 126, "mean_from_the_stack_with_no_layer": 0.014}, "r2SCAN": {"vacuum_step_hafnia_less_silica_eV": -1.631, "slab_gap_eV": 4.241, "highest_filled_state_shares": {"O": 0.96, "Si": 0.0, "Hf": 0.03, "P": 0.0, "Yb": 0.02}, "lowest_empty_state_shares": {"O": 0.13, "Si": 0.0, "Hf": 0.87, "P": 0.0, "Yb": 0.0}, "threshold_shift_V": -0.221, "largest_force_left_eV_per_angstrom": 0.226, "dopants": {"P": {"effective_coordination_number": 3.96, "oxygen_bond_angstrom": 1.551, "share_of_its_oxygens_on_Si": 0.12, "share_of_its_oxygens_on_Hf": 0.62}, "Yb": {"effective_coordination_number": 4.5, "oxygen_bond_angstrom": 2.191, "share_of_its_oxygens_on_Si": 0.7, "share_of_its_oxygens_on_Hf": 0.3}}, "Si_O_Si_bridges": 45, "oxygens_on_one_Si": 7, "O_O_bonds": 0}, "structure_from_the_learned_potentials": {"cell_angstrom": [10.5, 10.5, 28.0], "elements": "O O O O Si O Si O O O O O Si O O Si Si Si O Si Si O O O Si O Si O O Si O O O Si O O O O O Si Si O O Si O O O O O Si Si O O O O O O Si Si O Si O O O Si Si O O Si O O Si O O Hf Hf O O O O O O O O O Hf Hf O Hf O Hf Hf Hf Hf O O Hf O Hf O O O O O O O O Hf Hf O Hf Hf Hf O O O Hf O O O O O O Hf O Hf O O O O O O Hf Hf O O O Hf O O O O Hf Hf P P O O Yb Yb O O O O O O", "tags": "101100001101111010111001000011101101111100010001011101000000111001010010112112121122211212111222212212111212222211222221211211111212212111122212111111111111", "positions_angstrom": [[4.756, 6.562, 10.788], [8.443, 6.073, 7.766], [6.038, 5.48, 12.792], [3.331, 8.932, 15.183], [9.724, 2.888, 8.248], [2.887, 0.908, 7.952], [4.263, 3.494, 6.92], [10.034, 6.24, 5.757], [0.723, 9.019, 10.122], [2.443, 9.874, 11.72], [4.219, 4.968, 6.253], [9.043, 6.029, 10.564], [3.736, 1.725, 9.068], [2.132, 6.776, 10.35], [0.562, 5.35, 12.208], [7.697, 0.242, 5.778], [3.508, 0.606, 11.779], [8.454, 5.959, 6.133], [7.03, 1.875, 10.966], [1.746, 6.165, 12.982], [4.683, 6.294, 12.426], [3.634, 6.554, 8.115], [2.22, 6.694, 5.951], [9.272, 1.586, 15.449], [1.938, 1.7, 6.866], [7.77, 4.581, 5.543], [6.352, 8.117, 6.037], [4.83, 7.526, 5.893], [7.562, 4.135, 9.552], [6.128, 0.653, 10.381], [9.108, 3.545, 11.577], [3.028, 2.708, 6.164], [8.911, 8.772, 8.869], [8.706, 5.28, 9.156], [8.655, 2.882, 7.06], [9.136, 1.976, 9.457], [4.752, 7.508, 13.527], [1.535, 5.974, 14.57], [3.152, 1.656, 10.59], [8.184, 2.871, 10.432], [7.491, 9.409, 8.421], [9.236, 10.458, 5.334], [0.541, 7.594, 7.851], [2.04, 8.407, 10.886], [6.641, 9.567, 5.305], [3.904, 3.24, 8.512], [10.012, 4.357, 8.882], [6.884, 9.855, 9.856], [6.643, 8.289, 7.62], [3.604, 7.032, 9.68], [7.225, 4.87, 13.707], [5.163, 0.317, 11.68], [7.672, 0.173, 7.412], [1.682, 7.811, 12.553], [0.144, 10.117, 7.619], [0.609, 8.67, 5.45], [5.844, 3.1, 6.749], [0.024, 8.908, 8.699], [0.727, 7.261, 6.251], [7.322, 1.73, 5.225], [9.523, 5.11, 11.853], [3.393, 0.9, 13.344], [3.457, 8.653, 9.918], [1.306, 0.767, 5.694], [0.179, 10.134, 5.988], [4.851, 8.329, 14.95], [0.671, 2.4, 7.667], [8.626, 5.426, 13.169], [3.73, 6.478, 6.517], [7.495, 7.1, 5.491], [5.224, 1.115, 9.144], [7.357, 3.101, 6.132], [10.283, 5.418, 19.137], [4.207, 5.209, 15.341], [7.322, 7.128, 22.346], [6.06, 3.55, 18.676], [1.823, 3.513, 16.721], [8.47, 1.879, 22.774], [3.235, 5.58, 12.622], [8.796, 3.63, 20.961], [7.376, 1.868, 19.011], [7.525, 0.211, 17.096], [3.22, 5.375, 22.772], [0.822, 3.626, 20.769], [0.783, 8.878, 22.727], [8.796, 9.032, 17.239], [8.68, 1.926, 17.373], [8.471, 8.877, 22.775], [5.49, 3.727, 15.61], [6.07, 3.631, 20.762], [3.336, 9.0, 17.323], [1.044, 0.291, 18.65], [1.007, 7.092, 18.716], [7.322, 3.629, 22.348], [3.226, 8.882, 22.771], [6.029, 8.88, 22.716], [4.662, 8.881, 21.241], [2.182, 1.983, 18.849], [9.913, 8.879, 21.252], [3.225, 1.879, 22.77], [5.89, 9.502, 14.722], [3.541, 3.629, 20.954], [7.232, 8.662, 18.514], [2.196, 0.211, 16.926], [2.049, 9.001, 18.91], [3.546, 7.129, 20.961], [0.059, 0.257, 13.757], [4.661, 1.881, 21.241], [7.325, 0.127, 22.348], [0.781, 1.88, 22.729], [9.913, 1.88, 21.253], [2.075, 3.627, 22.351], [6.223, 0.139, 18.621], [9.215, 4.368, 16.762], [8.794, 7.132, 20.956], [6.025, 5.38, 22.718], [2.075, 7.129, 22.352], [6.072, 7.127, 20.76], [0.824, 7.132, 20.768], [4.643, 1.988, 15.403], [3.545, 0.131, 20.954], [4.86, 1.854, 19.082], [10.103, 2.208, 18.928], [2.08, 0.128, 22.353], [9.999, 8.506, 18.877], [3.556, 1.831, 17.298], [4.478, 3.666, 17.42], [9.938, 0.174, 17.555], [4.706, 8.728, 19.056], [0.777, 5.383, 22.72], [7.2, 5.553, 17.806], [8.467, 5.381, 22.771], [4.659, 5.378, 21.243], [2.496, 5.394, 16.231], [6.029, 1.882, 22.715], [5.099, 5.418, 19.189], [2.228, 5.404, 18.426], [1.021, 3.77, 18.617], [7.988, 0.546, 13.62], [8.798, 0.129, 20.962], [0.824, 0.128, 20.772], [6.073, 0.128, 20.762], [5.879, 7.152, 18.522], [9.909, 5.382, 21.247], [9.216, 0.353, 14.504], [8.263, 5.534, 16.646], [8.882, 6.929, 16.602], [4.692, 0.108, 17.314], [1.912, 9.814, 13.833], [5.879, 0.867, 13.925], [9.128, 9.497, 15.281], [2.042, 7.357, 16.944], [5.043, 7.696, 16.543], [6.712, 3.344, 13.943], [7.26, 5.39, 15.34], [6.945, 3.069, 16.879]]}, "structure_after_r2SCAN": {"cell_angstrom": [10.5, 10.5, 28.0], "elements": "O O O O Si O Si O O O O O Si O O Si Si Si O Si Si O O O Si O Si O O Si O O O Si O O O O O Si Si O O Si O O O O O Si Si O O O O O O Si Si O Si O O O Si Si O O Si O O Si O O Hf Hf O O O O O O O O O Hf Hf O Hf O Hf Hf Hf Hf O O Hf O Hf O O O O O O O O Hf Hf O Hf Hf Hf O O O Hf O O O O O O Hf O Hf O O O O O O Hf Hf O O O Hf O O O O Hf Hf P P O O Yb Yb O O O O O O", "tags": "101100001101111010111001000011101101111100010001011101000000111001010010112112121122211212111222212212111212222211222221211211111212212111122212111111111111", "positions_angstrom": [[4.633, 6.635, 10.773], [8.443, 6.073, 7.766], [5.847, 5.728, 12.852], [2.931, 9.16, 15.033], [9.724, 2.888, 8.248], [2.887, 0.908, 7.952], [4.263, 3.494, 6.92], [10.034, 6.24, 5.757], [0.638, 9.078, 10.14], [2.364, 9.919, 11.686], [4.219, 4.968, 6.253], [8.951, 6.039, 10.547], [3.728, 1.731, 9.052], [2.034, 6.824, 10.312], [0.425, 5.399, 12.208], [7.697, 0.242, 5.778], [3.426, 0.642, 11.718], [8.454, 5.959, 6.133], [6.969, 1.891, 10.918], [1.563, 6.276, 12.971], [4.477, 6.459, 12.405], [3.634, 6.554, 8.115], [2.22, 6.694, 5.951], [8.834, 1.874, 15.28], [1.938, 1.7, 6.866], [7.77, 4.581, 5.543], [6.352, 8.117, 6.037], [4.83, 7.526, 5.893], [7.546, 4.118, 9.502], [6.093, 0.639, 10.386], [9.023, 3.56, 11.581], [3.028, 2.708, 6.164], [8.907, 8.762, 8.843], [8.691, 5.271, 9.14], [8.655, 2.882, 7.06], [9.132, 1.98, 9.461], [4.433, 7.756, 13.403], [1.294, 6.136, 14.551], [3.096, 1.697, 10.544], [8.144, 2.864, 10.411], [7.491, 9.409, 8.421], [9.236, 10.458, 5.334], [0.541, 7.594, 7.851], [1.948, 8.443, 10.872], [6.641, 9.567, 5.305], [3.904, 3.24, 8.512], [10.012, 4.357, 8.882], [6.868, 9.847, 9.862], [6.643, 8.289, 7.62], [3.508, 7.083, 9.645], [7.039, 5.052, 13.692], [5.074, 0.353, 11.668], [7.672, 0.173, 7.412], [1.488, 7.901, 12.501], [0.144, 10.117, 7.619], [0.609, 8.67, 5.45], [5.844, 3.1, 6.749], [0.024, 8.908, 8.699], [0.727, 7.261, 6.251], [7.322, 1.73, 5.225], [9.398, 5.132, 11.849], [3.228, 1.019, 13.255], [3.347, 8.705, 9.868], [1.306, 0.767, 5.694], [0.179, 10.134, 5.988], [4.455, 8.545, 14.838], [0.671, 2.4, 7.667], [8.462, 5.48, 13.13], [3.73, 6.478, 6.517], [7.495, 7.1, 5.491], [5.192, 1.077, 9.136], [7.357, 3.101, 6.132], [9.68, 5.793, 18.924], [3.905, 5.626, 15.201], [6.716, 7.486, 22.09], [5.452, 3.921, 18.446], [1.354, 3.808, 16.542], [7.864, 2.236, 22.518], [3.055, 5.693, 12.606], [8.19, 3.987, 20.705], [6.783, 2.204, 18.776], [6.944, 0.568, 16.82], [2.614, 5.732, 22.516], [0.216, 3.983, 20.512], [0.177, 9.235, 22.471], [8.258, 9.385, 17.065], [8.11, 2.259, 17.176], [7.866, 9.234, 22.518], [5.012, 4.035, 15.364], [5.465, 3.988, 20.506], [2.818, 9.327, 17.158], [0.483, 0.602, 18.427], [0.417, 7.415, 18.479], [6.717, 3.986, 22.092], [2.62, 9.239, 22.515], [5.424, 9.237, 22.46], [4.056, 9.238, 20.985], [1.568, 2.31, 18.61], [9.308, 9.236, 20.996], [2.619, 2.236, 22.514], [5.52, 9.708, 14.676], [2.936, 3.986, 20.697], [6.684, 9.052, 18.306], [1.642, 0.512, 16.693], [1.483, 9.332, 18.683], [2.94, 7.486, 20.705], [-0.297, 0.547, 13.622], [4.056, 2.238, 20.985], [6.719, 0.484, 22.092], [0.175, 2.237, 22.473], [9.307, 2.237, 20.997], [1.469, 3.984, 22.095], [5.655, 0.501, 18.376], [8.788, 4.572, 16.795], [8.189, 7.489, 20.7], [5.419, 5.737, 22.462], [1.469, 7.486, 22.096], [5.466, 7.484, 20.504], [0.218, 7.489, 20.511], [4.138, 2.33, 15.235], [2.939, 0.489, 20.698], [4.266, 2.241, 18.826], [9.499, 2.53, 18.743], [1.474, 0.485, 22.097], [9.457, 8.895, 18.691], [2.943, 2.205, 17.076], [3.884, 4.061, 17.151], [9.324, 0.526, 17.413], [4.156, 9.063, 18.834], [0.172, 5.74, 22.464], [6.764, 5.892, 17.709], [7.862, 5.739, 22.515], [4.053, 5.735, 20.987], [2.233, 5.644, 16.23], [5.423, 2.239, 22.459], [4.515, 5.778, 18.922], [1.608, 5.674, 18.321], [0.341, 4.097, 18.351], [7.629, 0.736, 13.455], [8.192, 0.486, 20.706], [0.218, 0.485, 20.516], [5.467, 0.485, 20.505], [5.38, 7.5, 18.341], [9.303, 5.739, 20.991], [8.852, 0.628, 14.352], [7.898, 5.811, 16.627], [8.602, 7.172, 16.611], [4.113, 0.466, 17.115], [1.562, 10.061, 13.696], [5.545, 1.087, 13.94], [8.77, 9.785, 15.156], [1.664, 7.606, 16.838], [4.598, 7.962, 16.433], [6.44, 3.55, 13.906], [7.04, 5.676, 15.268], [6.394, 3.451, 16.699]]}, "run_times": ["melt and quench of 2 cells with the learned potential PET-MAD, 64 runs (156 atoms): 1,892 to 5,159 s each on 4 vCPUs (AMD EPYC, Intel Xeon).", "r²SCAN relaxation in VASP, 128 runs (156 atoms): 728 to 9,802 s each on 16 vCPUs (AMD EPYC, Intel Xeon).", "HSE06 single point in VASP, 4 runs (156 atoms): 1,035 to 1,265 s each on 16 vCPUs (AMD EPYC, Intel Xeon)."]}